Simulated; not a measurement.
{"formula": "YZr3Rh4", "space_group": "R-3m", "property": "orbital make-up of the electronic states", "method": {"name": "r²SCAN, with Löwdin's projections of the states", "program": "our DFT code", "known_error": "In our tests on 61 crystals, our DFT code and VASP agreed within 0.05 eV on a centre and 1 point on a share nine times in ten, but another choice of orbitals often changes a share by 10 to 60% of itself, and typically moves a centre by 0.1 eV, or by 0.3 for an early metal's d and 0.7 for a metal's p."}, "notes": ["Our DFT code projects the states on free atoms' orbitals, made orthogonal by Löwdin's method, and our own script averages over energy, so counts and shares are approximate.", "A shell's centre is the mean energy of the middle 80% of its filled states, over all its element's atoms, and its marks are the means around their 10% and 90% points. Its count includes its share of the bonds, so a formally empty shell has one too.", "Energies are from the Fermi level, and states are counted down to −12 eV, or −17 for Y 4d and Zr 4d. A shell may have gaps between its marks, so its centre is a mean and needn't be a level. Weight in a distant band can pull a mark far out, and the centre too.", "Densities of states are of both spins, and are converged to about 5%, except beside narrow peaks and in dips. Those at the Fermi level are averaged over about 0.1 eV, so beside a steep edge they take in its tail.", "The rest of the states lies in shells that aren't named, such as most elements' outer s, or in no orbital, as between the atoms. Most metals' empty p shells aren't projected on, so their neighbours' counts and shares take in part of that weight.", "The d shell of Y is wide enough to take in part of the neighbours' states, so its weight in the filled states and at the Fermi level can be too high."], "structure": {"cell": {"a": 4.557, "c": 25.173}, "sites": [["Y", "3a", 0, 0, 0], ["Zr", "3b", 0, 0, 0.5], ["Zr", "6c", 0, 0, 0.2474], ["Rh", "6c", 0, 0, 0.1318], ["Rh", "6c", 0, 0, 0.3957]], "relaxed_in": "r²SCAN", "starting_structure": "a calculated one from the Alexandria database"}, "values": {"filled_shells": {"Y 4d": {"electrons_per_atom": 2.0, "centre_eV": -2.07, "lower_mark_eV": -4.0, "upper_mark_eV": -0.3}, "Zr 4d": {"electrons_per_atom": 2.9, "centre_eV": -2.87, "lower_mark_eV": -4.5, "upper_mark_eV": -0.5}, "Rh 4d": {"electrons_per_atom": 8.3, "centre_eV": -2.91, "lower_mark_eV": -4.2, "upper_mark_eV": -1.5}}, "states_at_the_fermi_level_per_eV_per_atom": 0.47, "mean_states_per_eV_per_atom_in_ranges_from_the_fermi_level": {"−1.5 to 0 eV": 0.62, "−0.3 to 0 eV": 0.58, "0 to 0.3 eV": 0.49, "0 to 1.5 eV": 0.88}, "shares_at_the_fermi_level_percent": {"Zr 4d": 36, "Rh 4d": 29, "Y 4d": 9, "the rest": 25}, "states_at_the_fermi_level_per_eV_per_atom_of_its_element": {"Y 4d": 0.36, "Zr 4d": 0.46, "Rh 4d": 0.27}}, "ground_state": {"method": "r²SCAN", "program": "our DFT code", "energy_above_hull_meV_per_atom": 37, "magnetic_order": "none"}, "notes_on_the_results": {"notes": ["Within 1.5 eV of the Fermi level the density of states, per eV and atom and averaged over about 0.1 eV, is highest (1.58) at +1.40 eV. Within 1.5 eV of the Fermi level it is lowest (0.42) at −1.00 eV."]}, "run_times": {"this_property": ["Our DFT code, r²SCAN single point with density of states (8 atoms, 9×9×9 k-mesh, 17×17×17 k-mesh for the density of states): 30 s on 16 vCPUs (AMD EPYC)."]}}